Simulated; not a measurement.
{"formula": "Ge8Se7S", "space_group": "P-1", "property": "Bader charges", "method": {"name": "r²SCAN+rVV10, with Bader's analysis of the density", "program": "our DFT code", "known_error": "In our tests on over 100 crystals, our DFT code's and VASP's mean charges of an element differed by 0.01 e in the median, and by about 0.3 e at most, in perchlorates, where our DFT code's match a calculation with all the electrons."}, "notes": ["Sites are numbered by element in the order of the structure's list, and are given only where an element's atoms differ by 0.05 e or more.", "A Bader charge is not an oxidation state: in a salt it's usually smaller, and in an alloy it also counts how the atoms share the space.", "Our own script averages the atoms' charges, and gives any maximum of the density on a bond between two like atoms of a non-metal or metalloid to those atoms."], "caution": "The crystal's structure or ground state is in some doubt; see the notes after the results.", "structure": {"cell": {"a": 8.805, "b": 8.805, "c": 11.539, "alpha": 73.81, "beta": 73.65, "gamma": 62.17}, "sites": [["Ge", "2i", 0.088, 0.2162, 0.1227], ["Ge", "2i", 0.0898, 0.4721, 0.6256], ["Ge", "2i", 0.1533, 0.0244, 0.8768], ["Ge", "2i", 0.1587, 0.7781, 0.3762], ["Ge", "2i", 0.3332, 0.7267, 0.6297], ["Ge", "2i", 0.3495, 0.4641, 0.1214], ["Ge", "2i", 0.4004, 0.2845, 0.8785], ["Ge", "2i", 0.409, 0.0274, 0.3754], ["Se", "2i", 0.0305, 0.5211, 0.1459], ["Se", "2i", 0.1023, 0.0964, 0.3512], ["Se", "2i", 0.1471, 0.1537, 0.6481], ["Se", "2i", 0.2808, 0.7701, 0.1469], ["Se", "2i", 0.358, 0.3437, 0.3496], ["Se", "2i", 0.3936, 0.4076, 0.6505], ["Se", "2i", 0.4698, 0.9778, 0.8529], ["S", "2i", 0.2156, 0.7361, 0.8467]], "relaxed_in": "r²SCAN+rVV10", "starting_structure": "an ordered model of a disordered alloy, made by putting other elements into a structure from the Materials Project or the Crystallography Open Database and relaxing it with the learned potential PET-OMat"}, "values": {"mean_charges_e": {"Ge": 0.7, "Se": -0.68, "S": -0.86}, "charges_of_unlike_sites_e": {"Ge1": 0.74, "Ge2": 0.68, "Ge3": 0.74, "Ge4": 0.68, "Ge5": 0.74, "Ge6": 0.69, "Ge7": 0.69, "Ge8": 0.68}, "mean_basin_volumes_Å3": {"Ge": 19.8, "Se": 27.3, "S": 24.8}}, "ground_state": {"method": "r²SCAN+rVV10", "program": "our DFT code", "energy_above_hull_meV_per_atom": 30, "magnetic_order": "none"}, "notes_on_the_results": {"notes": ["The remaining notes are on the crystal's structure and ground state.", "At its size, the gap in r²SCAN+rVV10 is typically 20 to 40% too narrow, by our tests, and can be under half the real one."]}, "run_times": {"this_property": ["Our DFT code, r²SCAN+rVV10 single point with Bader charges (32 atoms, 60 k-points): 45 s on 16 vCPUs (AMD EPYC)."]}}